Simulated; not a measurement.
{"formula": "CaPuTiO6", "space_group": "P-31c", "property": "magnetic ground state among collinear orders", "method": {"name": "r²SCAN", "program": "dft", "known_error": "On compounds of Ce, Yb and the actinides in our tests, it told rightly whether a magnet has a net moment or is an antiferromagnet in 29 of 41, and gave moments to 30 of 43 that have no magnetic order."}, "notes": ["The moments are spins alone, and a site's is that within a sphere whose radius is about 0.4 of its atom's shortest bond.", "The values with spin–orbit coupling rest on a further run, with no atom moved and the spins started along c. All the others leave it out. A small change in an actinide's spin doesn't show that the coupling matters little.", "A partly filled 5f shell has several states in r²SCAN, and a calculation can end in one that is up to 0.1 eV per atom above the lowest, with another gap and another ranking of the magnetic orders.", "The moments on plutonium are the spins alone, without the orbital moment, which opposes the spin and is usually as large or larger. The real moments on plutonium, and their order, may be quite different, or they may vanish.", "r²SCAN puts the filled 5f levels of plutonium too high and the empty ones too low, so the real gap may be much wider than r²SCAN's, as it was by 1.5 to 2 eV in our tests of three dioxides.", "The ground state's two gaps alone don't show whether spin–orbit coupling has inverted the bands.", "With spin–orbit coupling a gap in r²SCAN is usually too narrow, unless the bands are inverted, so it needn't be nearer the real one than the gap without."], "caution": "Some of these results are doubtful; see the notes after them.", "values": {"magnetic_order": "ferromagnetic", "kind_of_order_is_decided_in_this_method": false, "net_moment_μB_per_formula_unit": 2.0, "magnetisation_T": 0.19, "site_moments_μB": {"Pu": 2.04, "O": -0.07}, "with_spin_orbit": {"sizes_of_spin_moments_μB": {"Pu": 1.85}, "net_spin_moment_μB_per_formula_unit": 1.81}, "without_it_on_the_same_k_points": {"sizes_of_spin_moments_μB": {"Pu": 2.04}, "net_spin_moment_μB_per_formula_unit": 2.0}, "list_of_orders": [{"order": "parallel spins", "energy_meV_per_magnetic_atom": 0}, {"order": "spins opposed in none of the Pu–Pu pairs at 5.36 Å and half at 5.79 Å", "energy_meV_per_magnetic_atom": 0.2}, {"order": "spins opposed in none of the Pu–Pu pairs at 5.36 Å and all at 5.79 Å", "energy_meV_per_magnetic_atom": 0.4}, {"order": "spins opposed in 2/3 of the Pu–Pu pairs at 5.36 Å and half at 5.79 Å", "energy_meV_per_magnetic_atom": 6.4}]}, "structure": {"cell": {"a": 5.361, "c": 9.793}, "sites": [["Ca", "2b", 0, 0, 0], ["Pu", "2c", "1/3", "2/3", 0.25], ["Ti", "2d", "2/3", "1/3", 0.25], ["O", "12i", 0.0122, 0.3722, 0.6413]], "relaxed_in": "r²SCAN", "starting_structure": "a calculated one from the Alexandria database"}, "ground_state": {"method": "r²SCAN", "program": "dft", "energy_above_hull_meV_per_atom": 90}, "notes_on_the_results": {"notes": ["By their coarse meshes of k-points, the list's energies can be several meV off.", "The magnetic order is undecided, since the lowest states are too close to rank with confidence. One of them has opposed spins and no net moment, and the values are for another.", "This is the lowest state found from seven collinear starts. The list's distances and energies, per Pu, are from rougher runs with fewer k-points, on the structure relaxed from parallel spins. The gap depends on the order: in r²SCAN and on the same k-points, another state, with opposed spins and no net moment, has a gap that is 0.05 eV wider. The list leaves out further states, from +6.4 up."]}}